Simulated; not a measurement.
{"formula": "C4H3N5", "space_group": "P2_1/c", "property": "refractive index and optical absorption", "method": {"name": "r²SCAN+rVV10 by independent particles, moved to HSE06's gap, without excitons, local fields, phonons or spin–orbit coupling", "program": "dft", "known_error": "In our tests on three crystals of molecules or rare-gas atoms the refractive index was 6 to 9% too high, partly because their relaxed cells are denser than the measured ones."}, "notes": ["Local fields, which are strong in a molecule or a molecular ion, would lower the index most along its bonds, and can halve the birefringence.", "The onsets rest on HSE06's gap, which is too narrow in such crystals, and leave out excitons, which lower a real edge and so take back much of that error, or reverse it. In our two tests, that gap lay 0.3 and 0.4 eV above the measured edge of absorption.", "Coordinates of k are in the reciprocal axes of the conventional cell.", "The remaining notes are on the crystal's structure and ground state.", "In a crystal of molecules, the gap in r²SCAN+rVV10 was typically 35 to 45% narrower than by G₀W₀ in our tests."], "values": {"refractive_index_at_long_wavelengths": 1.84, "electronic_permittivity": 3.38, "refractive_index_at_589_nm": 1.89, "refractive_index_at_589_nm_by_polarisation": {"nearly perpendicular to the bc plane": 1.61, "along b": 1.91, "at 8° from c": 2.13}, "birefringence_at_long_wavelengths": 0.468, "birefringence_at_589_nm": 0.517, "abbe_number": 21, "onset_of_direct_absorption_at_1_per_μm_eV": 4.49, "onset_above_band_gap_eV": 0.02, "onset_of_direct_absorption_at_10_per_μm_eV": 4.61, "direct_absorption_at_589_nm_per_μm": 0, "efficiency_of_an_ideal_solar_cell_0.5_μm_thick_by_direct_absorption_percent": 0.0}, "structure": {"cell": {"a": 6.793, "b": 5.462, "c": 13.068, "beta": 99.42}, "sites": [["C", "4e", 0.149, 0.2293, 0.4019], ["C", "4e", 0.214, 0.1306, 0.2446], ["C", "4e", 0.2329, 0.008, 0.4449], ["C", "4e", 0.3096, 0.6544, 0.8826], ["H", "4e", 0.09, 0.1414, 0.9521], ["H", "4e", 0.2386, 0.5293, 0.0265], ["H", "4e", 0.3798, 0.6726, 0.4064], ["N", "4e", 0.1385, 0.207, 0.8038], ["N", "4e", 0.2277, 0.1418, 0.1442], ["N", "4e", 0.2977, 0.5874, 0.782], ["N", "4e", 0.3184, 0.5653, 0.6234], ["N", "4e", 0.3624, 0.7079, 0.704]], "relaxed_in": "r²SCAN+rVV10", "starting_structure": "a measured one from the Crystallography Open Database"}, "ground_state": {"method": "r²SCAN+rVV10", "program": "dft", "energy_above_hull_meV_per_atom": 354, "magnetic_order": "none"}, "notes_on_the_results": {"notes": ["Every transition is moved up by 0.83 eV, which makes the least direct gap 4.47 eV, as in HSE06. That is also its band gap, to within 0.02 eV.", "The transition across r²SCAN+rVV10's least direct gap, at a point near k = (0.48, 0.34, 0.09), is weak: its Kane energy 2|p|²/m is 0.06 eV, as a mean over polarisations. The first transition at that point whose mean Kane energy is 1 eV or more lies 1.04 eV higher.", "Some polarisation reaches 1 per μm at 4.47 eV, and at 4.62 eV all of them do, a spread of 0.14 eV. The first polarisation lies along b and the last at 34° from c, 90° apart.", "Up to 11 eV, the mean ε₂, smoothed by 0.1 eV, has peaks of 4.3 at 4.8 eV, 8.2 at 5.8 eV, 3.3 at 7.0 eV and 2.3 at 9.7 eV.", "The remaining notes are on the crystal's structure and ground state.", "Its volume ends 7% smaller than in the measured structure from which it began. The calculation leaves out thermal and zero-point expansion."]}, "run_times": {"this_property": ["HSE06 single point with band energies (48 atoms, 12 k-points, bands at 9 k-points): 31 s on 16 vCPUs (AMD EPYC).", "r²SCAN+rVV10 single point with independent-particle optics (48 atoms, 40 k-points, 204 bands, k·p interpolation between the k-points): 32 s on 16 vCPUs (AMD EPYC).", "r²SCAN+rVV10 single point with independent-particle optics (48 atoms, 40 k-points, 1 k-point for the optics, 73 empty bands): 25 s on 16 vCPUs (AMD EPYC).", "Together these used 23 vCPU-minutes."]}}